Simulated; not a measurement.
{"material": "YGa₂ on O-terminated diamond(001)", "family": "contacts to diamond", "design": {"semiconductor": "diamond", "face": "(001)", "contact": "YGa2", "termination": "O"}, "name": "YGa₂ on O-terminated diamond(001)", "semiconductor": "diamond", "semiconductor_face": "(001)", "contact": "YGa2", "contact_structure": "relaxed from COD 1523117", "contact_space_group": "P6/mmm", "spin": "none, so any magnetic order is left out", "terminating_element": "O", "segregated_element": null, "method": "Periodic cells of alternating semiconductor and contact, each with two interfaces and its own orientation of the contact, which takes the strain. The learned potential PET-MAD chose each cell's endings and arrangement. Our DFT code then relaxed all but the semiconductor's middle in r²SCAN (PAW, 480 eV). A barrier joins r²SCAN's Fermi level to the bulk's HSE06 band edges through the electrostatic potential in that middle, with spin–orbit coupling in the valence edge. It and the interface energy are means of the cell's two interfaces. The interface energy is against the bulk semiconductor and the strained contact, whose strain energy is the learned potential's, at the chemical potentials given, which are in the middle of any range that is left free, and against the pure element for any added atoms. That with no reservoir has each cell at the potentials that favour it least, of those that the two crystals allow. A relaxation has settled once its forces are under 0.12 eV/Å and the next step promises under 0.03 eV, or once they are under 0.35 eV/Å and two steps have gained under 0.03 eV.", "check_against_measurements": {"summary": "This method failed its comparison with measurements on such contacts. Against published hole barriers of 38 contacts on bare or terminated diamond, it was 0.62 eV off (root mean square), and 0.31 eV too high on average. The difference between two contacts or terminations was 0.66 eV off, which ties with the 0.67 eV of predicting none. Compounds and interface energies are unchecked. That comparison came before terminated faces were made to keep their order, and a rerun of most of those cases was no better. The calculated gap is 5.30 eV, against a measured 5.47 (as quoted by Baumann and Nemanich, Journal of Applied Physics 83, 2072, 1998). So these values are this method's, and aren't known to be a real contact's.", "properties": {}}, "notes": ["with one cell, the barrier is that of the arrangement found, and another search could give a different one", "the interface energy includes the added atoms' binding, against their own gas or crystal, so it can be negative", "every interface is clean and at 0 K; the search lets the outer 3 to 4 Å of each crystal mix, which for a reactive metal can take up most or all of the contact, as that may be only 11 Å thick", "the search is short and can miss the lowest arrangement, and the barriers have no image lowering or band bending", "the k-mesh is shifted to leave out the zone's centre, so states at a band's very edge aren't sampled; a negative barrier means that the Fermi level lies in the band, and its size is rough", "VASP supplied the band edges' small steps from the k-mesh to the true extrema, and the spin–orbit shift", "each face has one terminating atom for each of its outer atoms, and the search favoured arrangements that keep that layer on it under the contact"], "electron_barrier_eV": 4.03, "hole_barrier_eV": 1.27, "hse06_band_gap_eV": 5.3, "interface_energy_J_per_m2": -3.94, "interface_energy_with_no_reservoir_J_per_m2": -3.35, "values_are": "means over the cells", "cells_without_a_result": 0, "barrier_standard_error_eV": 0.52, "barrier_standard_error_is": "from the 0.52 eV by which such a contact's cells usually scatter", "chemical_potentials_against_the_elements_eV": {"C": 0.0, "Y": -1.18, "Ga": -0.59}, "cells": [{"contact_face": "(10-10)", "contact_strains_percent": [-3.8, -4.7], "area_angstrom2": 31.7, "formula": "C100Ga12O10Y8", "electron_barrier_eV": 4.03, "hole_barrier_eV": 1.27, "interface_energy_J_per_m2": -3.94, "k_mesh": [6, 6, 1], "largest_force_eV_per_angstrom": 0.295, "relaxation_settled": true, "thickest_mixed_layer_angstrom": 0.0, "contact_atoms": 20, "contact_atoms_over_3.6_angstrom_from_the_semiconductors": 16, "structure_from_the_learned_potential": {"lattice_angstrom": [[2.518, 5.035, 0.0], [-5.035, 2.518, 0.0], [-0.592, 3.1, 34.62]], "species": ["Ga", "Ga", "Ga", "Ga", "Y", "Y", "O", "O", "O", "O", "O", "C", "C", "C", "C", "C", "C", "C", "C", "C", "C", "C", "C", "C", "C", "C", "C", "C", "C", "C", "C", "C", "C", "C", "C", "C", "C", "C", "C", "C", "C", "C", "C", "C", "C", "C", "C", "C", "C", "C", "C", "C", "C", "C", "C", "C", "C", "C", "C", "C", "C", "C", "C", "C", "C", "C", "C", "C", "C", "C", "C", "C", "C", "C", "C", "C", "C", "C", "C", "C", "C", "C", "C", "C", "C", "C", "C", "C", "C", "C", "C", "C", "C", "C", "C", "C", "C", "C", "C", "C", "C", "C", "C", "C", "C", "C", "C", "C", "C", "C", "C", "O", "O", "O", "O", "O", "Y", "Y", "Ga", "Ga", "Ga", "Ga", "Y", "Y", "Ga", "Ga", "Ga", "Ga", "Y", "Y"], "cartesian_positions_angstrom": [[-3.614, 3.611, -14.587], [0.622, 4.999, -14.551], [-2.306, 2.009, -13.272], [0.486, 2.942, -13.226], [-1.783, 4.592, -11.565], [0.008, 0.372, -11.387], [-3.482, 3.819, -10.254], [-1.243, 6.279, -10.236], [-1.214, 1.286, -10.091], [1.509, 3.804, -10.045], [-0.978, 3.716, -9.957], [-0.852, 6.274, -8.908], [-3.263, 3.784, -8.895], [-1.705, 1.252, -8.859], [1.288, 3.78, -8.847], [-1.606, 3.763, -8.772], [-3.693, 2.515, -8.061], [-3.725, 5.024, -8.054], [1.18, 5.037, -8.026], [-1.26, 5.034, -7.986], [-1.348, 2.494, -7.981], [-5.032, 2.534, -7.193], [-0.019, 2.482, -7.181], [-2.506, 5.085, -7.09], [-0.025, 4.983, -7.087], [-2.528, 2.502, -7.054], [0.004, 1.251, -6.266], [-0.005, 3.74, -6.235], [-2.515, 6.319, -6.234], [-2.52, 3.776, -6.21], [-0.014, 6.272, -6.199], [1.253, 3.777, -5.342], [-1.258, 1.251, -5.345], [-3.78, 3.771, -5.347], [-1.263, 3.767, -5.339], [-1.263, 6.294, -5.33], [1.259, 5.034, -4.45], [-1.257, 2.515, -4.451], [1.261, 2.511, -4.45], [-3.78, 2.51, -4.443], [-1.258, 5.03, -4.447], [0.0, 5.036, -3.561], [-2.518, 2.518, -3.561], [-2.518, 5.036, -3.561], [0.0, 0.0, -3.561], [0.0, 2.518, -3.561], [0.0, 6.294, -2.67], [-2.518, 3.777, -2.67], [-2.518, 6.294, -2.67], [0.0, 1.259, -2.67], [0.0, 3.777, -2.67], [1.259, 3.777, -1.78], [-1.259, 1.259, -1.78], [-1.259, 3.777, -1.78], [-1.259, 6.294, -1.78], [-3.777, 3.777, -1.78], [1.259, 5.036, -0.89], [-1.259, 2.518, -0.89], [-1.259, 5.036, -0.89], [-3.777, 2.518, -0.89], [1.259, 2.518, -0.89], [-2.518, 5.036, 0.0], [0.0, 0.0, 0.0], [0.0, 2.518, 0.0], [0.0, 5.036, 0.0], [-2.518, 2.518, 0.0], [-2.518, 6.294, 0.89], [0.0, 1.259, 0.89], [0.0, 3.777, 0.89], [-2.518, 1.259, 0.89], [-2.518, 3.777, 0.89], [-1.259, 3.777, 1.78], [-1.259, 6.294, 1.78], [-3.777, 3.777, 1.78], [1.259, 3.777, 1.78], [-1.259, 1.259, 1.78], [-1.259, 5.036, 2.67], [-3.777, 2.518, 2.67], [1.259, 2.518, 2.67], [1.259, 5.036, 2.67], [-1.259, 2.518, 2.67], [0.0, 2.518, 3.561], [0.0, 5.036, 3.561], [-2.518, 2.518, 3.561], [-2.518, 5.036, 3.561], [0.0, 0.0, 3.561], [-0.007, 3.78, 4.438], [0.001, 1.256, 4.448], [-2.521, 6.287, 4.452], [-2.526, 1.263, 4.452], [-2.516, 3.78, 4.452], [1.243, 3.764, 5.306], [-1.267, 1.272, 5.314], [-1.255, 3.807, 5.345], [-3.776, 3.759, 5.34], [-1.257, 6.297, 5.373], [1.255, 5.027, 6.159], [1.245, 2.48, 6.198], [-1.238, 2.58, 6.201], [-3.778, 2.497, 6.279], [-1.234, 5.058, 6.299], [2.438, 5.017, 7.077], [0.008, 2.526, 7.1], [-2.576, 5.036, 7.132], [-2.454, 2.515, 7.166], [0.098, 5.043, 7.181], [-0.331, 1.248, 7.881], [-2.463, 3.785, 7.961], [-2.94, 6.292, 7.96], [-1.989, 1.278, 8.014], [0.429, 3.764, 8.022], [0.293, 1.21, 9.068], [-2.237, 3.802, 9.15], [-2.444, 6.315, 9.187], [0.017, 3.756, 9.346], [-2.211, 1.311, 9.372], [-1.235, 5.402, 10.494], [-0.51, 2.072, 10.689], [-3.289, 2.916, 12.322], [1.518, 4.509, 12.369], [-3.111, 4.969, 13.634], [-2.349, 1.055, 13.658], [-0.804, 3.524, 14.977], [-4.631, 2.402, 15.135], [-3.32, 4.868, 16.161], [-2.126, 1.081, 16.167], [1.024, 4.223, 17.52], [-2.689, 2.986, 17.536], [-1.478, 5.54, 18.592], [-0.181, 1.657, 18.676]]}, "structure_relaxed_in_r2scan": {"lattice_angstrom": [[2.518, 5.035, 0.0], [-5.035, 2.518, 0.0], [-0.774, 3.128, 34.511]], "species": ["Ga", "Ga", "Ga", "Ga", "Y", "Y", "O", "O", "O", "O", "O", "C", "C", "C", "C", "C", "C", "C", "C", "C", "C", "C", "C", "C", "C", "C", "C", "C", "C", "C", "C", "C", "C", "C", "C", "C", "C", "C", "C", "C", "C", "C", "C", "C", "C", "C", "C", "C", "C", "C", "C", "C", "C", "C", "C", "C", "C", "C", "C", "C", "C", "C", "C", "C", "C", "C", "C", "C", "C", "C", "C", "C", "C", "C", "C", "C", "C", "C", "C", "C", "C", "C", "C", "C", "C", "C", "C", "C", "C", "C", "C", "C", "C", "C", "C", "C", "C", "C", "C", "C", "C", "C", "C", "C", "C", "C", "C", "C", "C", "C", "C", "O", "O", "O", "O", "O", "Y", "Y", "Ga", "Ga", "Ga", "Ga", "Y", "Y", "Ga", "Ga", "Ga", "Ga", "Y", "Y"], "cartesian_positions_angstrom": [[-3.672, 3.463, -14.34], [1.26, 5.03, -14.409], [-1.867, 2.159, -13.447], [0.568, 3.008, -13.249], [-1.821, 4.612, -11.533], [0.008, 0.367, -11.37], [-3.484, 3.829, -10.251], [-1.212, 6.298, -10.249], [-1.214, 1.283, -10.102], [1.539, 3.796, -10.049], [-0.977, 3.721, -9.972], [-0.838, 6.285, -8.909], [-3.257, 3.79, -8.89], [-1.684, 1.257, -8.858], [1.309, 3.783, -8.852], [-1.591, 3.763, -8.778], [-3.685, 2.523, -8.07], [-3.721, 5.032, -8.06], [1.198, 5.038, -8.029], [-1.251, 5.04, -7.997], [-1.333, 2.498, -7.977], [-5.016, 2.532, -7.193], [-0.006, 2.49, -7.173], [-2.5, 5.094, -7.1], [-0.014, 4.993, -7.093], [-2.522, 2.51, -7.051], [0.006, 1.253, -6.27], [-0.0, 3.754, -6.237], [-2.513, 6.321, -6.238], [-2.515, 3.79, -6.209], [-0.007, 6.279, -6.201], [1.258, 3.778, -5.348], [-1.253, 1.249, -5.345], [-3.779, 3.785, -5.347], [-1.256, 3.77, -5.333], [-1.26, 6.298, -5.331], [1.26, 5.032, -4.453], [-1.257, 2.512, -4.451], [1.26, 2.521, -4.452], [-3.778, 2.522, -4.45], [-1.259, 5.037, -4.448], [0.0, 5.036, -3.561], [-2.518, 2.518, -3.561], [-2.518, 5.036, -3.561], [0.0, 0.0, -3.561], [0.0, 2.518, -3.561], [0.0, 6.294, -2.67], [-2.518, 3.777, -2.67], [-2.518, 6.294, -2.67], [0.0, 1.259, -2.67], [0.0, 3.777, -2.67], [1.259, 3.777, -1.78], [-1.259, 1.259, -1.78], [-1.259, 3.777, -1.78], [-1.259, 6.294, -1.78], [-3.777, 3.777, -1.78], [1.259, 5.036, -0.89], [-1.259, 2.518, -0.89], [-1.259, 5.036, -0.89], [-3.777, 2.518, -0.89], [1.259, 2.518, -0.89], [-2.518, 5.036, 0.0], [0.0, 0.0, 0.0], [0.0, 2.518, 0.0], [0.0, 5.036, 0.0], [-2.518, 2.518, 0.0], [-2.518, 6.294, 0.89], [0.0, 1.259, 0.89], [0.0, 3.777, 0.89], [-2.518, 1.259, 0.89], [-2.518, 3.777, 0.89], [-1.259, 3.777, 1.78], [-1.259, 6.294, 1.78], [-3.777, 3.777, 1.78], [1.259, 3.777, 1.78], [-1.259, 1.259, 1.78], [-1.259, 5.036, 2.67], [-3.777, 2.518, 2.67], [1.259, 2.518, 2.67], [1.259, 5.036, 2.67], [-1.259, 2.518, 2.67], [0.0, 2.518, 3.561], [0.0, 5.036, 3.561], [-2.518, 2.518, 3.561], [-2.518, 5.036, 3.561], [0.0, 0.0, 3.561], [-0.004, 3.78, 4.441], [0.006, 1.255, 4.446], [-2.515, 6.289, 4.454], [-2.518, 1.264, 4.454], [-2.519, 3.779, 4.455], [1.25, 3.764, 5.311], [-1.257, 1.275, 5.32], [-1.257, 3.807, 5.348], [-3.776, 3.753, 5.351], [-1.253, 6.284, 5.374], [1.255, 5.031, 6.161], [1.243, 2.478, 6.201], [-1.242, 2.579, 6.209], [-3.783, 2.485, 6.281], [-1.237, 5.052, 6.306], [2.444, 5.019, 7.088], [0.007, 2.522, 7.106], [-2.58, 5.039, 7.138], [-2.463, 2.515, 7.17], [0.094, 5.042, 7.18], [-0.335, 1.248, 7.888], [-2.472, 3.785, 7.963], [-2.944, 6.295, 7.963], [-2.0, 1.275, 8.0], [0.418, 3.767, 8.01], [0.274, 1.204, 9.086], [-2.252, 3.794, 9.162], [-2.475, 6.321, 9.205], [0.037, 3.78, 9.345], [-2.231, 1.313, 9.36], [-1.258, 5.411, 10.478], [-0.56, 2.109, 10.643], [-3.315, 2.957, 12.376], [1.753, 4.595, 12.488], [-2.661, 4.998, 13.515], [-2.483, 0.917, 13.493], [-0.586, 3.435, 14.972], [-4.413, 2.31, 15.223], [-3.186, 4.782, 16.135], [-1.856, 1.019, 16.146], [1.208, 4.138, 17.521], [-2.462, 2.934, 17.494], [-1.258, 5.486, 18.39], [0.063, 1.552, 18.669]]}}], "notes_on_the_results": {"notes": ["the search could add or remove atoms at the chemical potentials given, as if from a reservoir, and the interface energy includes what that gained; had the two crystals been their only source, with pure elements left over, the same cells would give −3.35 J/m², or less if those elements reacted in turn"]}, "run_times": ["structure search with the learned potential PET-MAD (130 atoms): 1,330 s on 16 vCPUs (AMD EPYC).", "r²SCAN relaxation in our DFT code (130 atoms): 108 s on 16 vCPUs (AMD EPYC).", "r²SCAN single point in our DFT code (130 atoms): 194 s on 16 vCPUs (AMD EPYC)."]}